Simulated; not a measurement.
{"formula": "Y2Fe3Al9", "space_group": "Cmcm", "property": "altermagnetism and spin splitting", "method": {"name": "r²SCAN", "program": "dft", "known_error": "Its classing of a given order agreed with a second analysis for all 137 antiferromagnets in our tests, so it is as sure as the calculated order and structure."}, "notes": ["The remaining notes are on the crystal's structure and ground state.", "r²SCAN puts the magnetic metals Cr, Fe and Co too low in energy beside many of their compounds, so one that has been made can seem unstable, most of all where that element is among its competing phases.", "r²SCAN can give a metal moments that are too large, or that the real one lacks, and can choose the wrong order."], "structure": {"cell": {"a": 12.612, "b": 7.624, "c": 9.447}, "sites": [["Y", "8g", 0.1566, 0.1593, 0.25], ["Fe", "4a", 0, 0, 0], ["Fe", "8e", 0.3252, 0, 0], ["Al", "4c", 0, 0.8621, 0.25], ["Al", "8f", 0, 0.3363, 0.0425], ["Al", "8g", 0.1091, 0.5494, 0.25], ["Al", "16h", 0.1682, 0.1757, 0.5742]], "relaxed_in": "r²SCAN", "starting_structure": "a guess, made by putting other elements into another crystal's structure, and relaxing or resizing it with learned potentials"}, "values": {"is_altermagnet": false, "largest_spin_moment_within_a_sphere_μB": 2.12, "best_other_order_less_best_altermagnet_meV_per_magnetic_atom": -13}, "ground_state": {"method": "r²SCAN", "program": "dft", "energy_above_hull_meV_per_atom": 59, "magnetic_order": "antiferromagnetic"}, "notes_on_the_results": {"notes": ["In the calculated order, spins are parallel out to 4.10 Å, and opposed in all of the Fe2–Fe2 pairs at 4.26 Å and in all of the Fe1–Fe2 pairs at 4.40 Å. An element's sites are numbered as they come in the structure. The real crystal's pattern can be another.", "It isn't an altermagnet, since a translation takes one spin's atoms to the other's, which makes the two spins' bands the same at every k-point. Of the orders that were searched, the best altermagnet lies 13 meV per Fe higher. That compares the best order of each sort on the structure and k-points of the search's rougher runs, and so leaves out what each gains by relaxing."]}}